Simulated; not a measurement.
{"formula": "UO3", "space_group": "P2_1/m", "property": "relaxed structure and ground state", "method": {"name": "PBE", "program": "dft", "in_general": "The crystal is relaxed with density functional theory in a plane-wave PAW code, using PBE, a GGA functional, with spin. DFT starts from a learned potential's guess (PET-MAD or PET-OMat) where that lies near the starting structure, and from the starting structure too where the guess goes far. A few collinear magnetic orders are tried wherever a moment survives, and the relaxation keeps the starting symmetry unless such an order lowers it. All this is at 0 K, for perfectly ordered crystals, without zero-point energy, spin–orbit coupling, a Hubbard U or long-range dispersion forces."}, "notes": ["Uranium has no stable isotope, so this crystal is radioactive."], "values": {"volume_Å3_per_atom": 15.97, "density_g_per_cm3": 7.44, "formation_energy_eV_per_atom": -2.961, "band_gap_eV": 1.52, "least_direct_gap_eV": 1.52, "magnetic_order": "none"}, "structure": {"cell": {"a": 4.12, "b": 14.317, "c": 10.829, "beta": 90.5}, "sites": [["U", "2a", 0, 0, 0], ["U", "2e", 0.0447, 0.25, 0.3133], ["U", "2e", 0.2352, 0.25, 0.8108], ["U", "4f", 0.4595, 0.5187, 0.6934], ["O", "2d", 0.5, 0, 0.5], ["O", "2e", 0.0401, 0.25, 0.1488], ["O", "2e", 0.0569, 0.25, 0.4767], ["O", "2e", 0.5413, 0.25, 0.9282], ["O", "2e", 0.8829, 0.25, 0.713], ["O", "4f", 0.0101, 0.1166, 0.931], ["O", "4f", 0.0386, 0.045, 0.2762], ["O", "4f", 0.4043, 0.1164, 0.7154], ["O", "4f", 0.4582, 0.6598, 0.678], ["O", "4f", 0.4702, 0.5279, 0.8915]], "relaxed_in": "PBE", "starting_structure": "a calculated one from the Materials Project", "before_relaxation": {"space_group": "P2_1", "cell": {"a": 4.075, "b": 14.51, "c": 10.486, "beta": 97.48}, "sites": [["U", "2a", 0.0026, 0, 0.0014], ["U", "2a", 0.1602, 0.2358, 0.343], ["U", "2a", 0.2017, 0.252, 0.8015], ["U", "2a", 0.3447, 0.516, 0.6656], ["U", "2a", 0.3854, 0.9759, 0.6992], ["O", "2a", 0.0043, 0.3843, 0.9243], ["O", "2a", 0.0177, 0.1187, 0.939], ["O", "2a", 0.0927, 0.455, 0.2278], ["O", "2a", 0.0971, 0.2404, 0.1706], ["O", "2a", 0.1527, 0.0534, 0.3279], ["O", "2a", 0.1982, 0.7441, 0.2976], ["O", "2a", 0.2248, 0.2359, 0.516], ["O", "2a", 0.2964, 0.496, 0.472], ["O", "2a", 0.3094, 0.3791, 0.7009], ["O", "2a", 0.3385, 0.6628, 0.6505], ["O", "2a", 0.3519, 0.1046, 0.7177], ["O", "2a", 0.3561, 0.8448, 0.6577], ["O", "2a", 0.4229, 0.5304, 0.8604], ["O", "2a", 0.4525, 0.7546, 0.0733], ["O", "2a", 0.4613, 0.9755, 0.9102]]}}, "notes_on_the_results": {"notes": ["Relaxed UO₃: space group P2_1/m, 40 atoms in the primitive cell, 15.97 Å³ per atom, 7.44 g/cm³", "The crystal began in space group P2_1 with 40 atoms in the primitive cell, and ended within 0.03 Å of this higher symmetry.", "Neighbours: U1 has 6 O (2 at 1.83, 2 at 2.31 and 2 at 2.50 Å, the nearest two 180° apart) [2 more O at 3.06 Å]. U2 has 8 O (2 at 1.77 to 1.78, 4 at 2.42 to 2.44 and 2 at 2.96 Å, the nearest two 179° apart). U3 has 6 O (2 at 1.78 to 1.79 and 4 at 2.28 to 2.50 Å, the nearest two 171° apart) [1 more O at 2.88 Å]. U4 has 6 O at 1.96 to 2.15 Å [UO₆ octahedron, angles 80 to 106°]. O1 has 2 U at 2.12 Å (180° apart). O2, O3, O4 and O5 have 1 U at 1.77 to 1.79 Å. O6 and O8 have 2 U (1 at 1.83 to 1.96 and 1 at 2.28 to 2.50 Å) (156 to 157° apart). O7 has 3 U (1 at 2.11, 1 at 2.12 and 1 at 2.96 Å, the nearest two 153° apart). O9 has 3 U (1 at 2.03, 1 at 2.42 and 1 at 2.44 Å). O10 has 3 U (1 at 2.15, 1 at 2.31 and 1 at 2.50 Å). The shortest U–U distance is 3.85 Å.", "DFT ends in this structure both from the starting structure and from a learned potential's guess.", "Formation energy: −2.961 eV per atom, from α-U (space group Cmcm) and O₂ molecules.", "Magnetism: no moments survive from a start with parallel spins.", "Band gap (PBE): 1.52 eV, direct, at the zone-boundary point k = (0, 0, 0.5). Spin–orbit coupling, which is left out, may narrow this gap, as it does those of UO₃'s forms by 0.4 to 1.0 eV (Wei et al., 2025). Here k is in the reciprocal axes of the conventional cell."]}, "run_times": {"this_calculation": ["The learned potential PET-OMat, first guess at the structure, which DFT may not use (40 atoms): 12 s on 4 vCPUs (Intel Xeon).", "PBE single point, 2 runs (40 atoms, 20 k-points, spin-polarised): 63 to 67 s each on 16 vCPUs (AMD EPYC).", "PBE relaxation, 5 runs (40 atoms): from 29 s (12 k-points, 2 steps) to 6.7 min (20 k-points, 13 steps) on 16 vCPUs, summing to 16 min.", "PBE single point with band energies, 2 runs (40 atoms, 20 k-points): 14 s (bands at 12 k-points) and 43 s (bands at 44 k-points) on 16 vCPUs.", "Together these used 5.1 vCPU-hours."]}}